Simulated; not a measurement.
{"formula": "VW2Cr", "space_group": "P4/mmm", "property": "Bader charges", "method": {"name": "r²SCAN, with Bader's analysis of the density", "program": "our DFT code", "known_error": "In our tests on over 100 crystals, our DFT code's and VASP's mean charges of an element differed by 0.01 e in the median, and by about 0.3 e at most, in perchlorates, where our DFT code's match a calculation with all the electrons."}, "notes": ["A Bader charge is not an oxidation state: in a salt it's usually smaller, and in an alloy it also counts how the atoms share the space.", "Our own script averages the atoms' charges, and gives any maximum of the density on a bond between two like atoms of a non-metal or metalloid to those atoms.", "Electrons between the atoms, as in an electride, count as an atom's unless the density has a maximum there.", "The values leave out spin–orbit coupling.", "The remaining notes are on the crystal's structure and ground state.", "r²SCAN puts the magnetic metals Cr, Fe and Co too low in energy beside many of their compounds, so one that has been made can seem unstable, most of all where that element is among its competing phases."], "structure": {"cell": {"a": 4.295, "c": 3.039}, "sites": [["V", "1a", 0, 0, 0], ["W", "2e", 0, 0.5, 0.5], ["Cr", "1c", 0.5, 0.5, 0]], "relaxed_in": "r²SCAN", "starting_structure": "a calculated one from the Alexandria database"}, "values": {"mean_charges_e": {"V": 0.76, "W": -0.48, "Cr": 0.21}, "mean_basin_volumes_Å3": {"V": 9.8, "W": 17.6, "Cr": 11.1}}, "ground_state": {"method": "r²SCAN", "program": "our DFT code", "energy_above_hull_meV_per_atom": 86, "magnetic_order": "none"}, "run_times": {"this_property": ["Our DFT code, r²SCAN single point with Bader charges (4 atoms, 3,630 k-points): 20 s on 4 vCPUs (AMD EPYC)."]}}